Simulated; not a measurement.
{"material": "amorphous SiO₂/largely crystalline HfO₂ with an oxide layer of 50% Ca and 50% La, at 3.6×10¹⁴ cations/cm²", "family": "thinner and thicker dipole layers between amorphous silica and largely crystalline hafnia", "design": {"dopant": "Ca", "codopant": "La", "share": 50, "cations": 4}, "added_cations_1e14_per_cm2": {"Ca": 1.81, "La": 1.81}, "method": "Learned potentials made this structure. NEP89 quenched the two films, and PET-MAD relaxed them, and then, with every mass set to 25 u, melted the middle of the stack at 5000 K, held it at 3200 K for 4.5 ps, cooled it to 1400 K in 9 ps and then to 100 K, and relaxed it. r²SCAN at 500 eV (PAW, Γ point, dipole correction) then relaxed it for up to 12 steps, towards 0.12 eV/Å. Atoms tagged 0 stayed where the potentials put them, and those tagged 2 moved as one body. The undoped stacks' and crystalline oxides' values were calculated beforehand in the DFT code, with the same PAW files. A threshold shift is the vacuum step of a blank, which is the same stack with a layer of HfO₂, less this stack's. The blank's layer has as many cations as this one. What HSE06 adds to the blank is taken from a blank with eight. No cell was tested for whether bonds still join the silica to the hafnia.", "check_against_measurements": "At this dose the method failed its check. With La, Al and Y, mean shifts from the blank were 0.165 V off, where predicting no shift gives 0.166, though the three came out in the measured order. From the stack with no layer, which wasn't the check's zero, they were 0.05 V off. The measured values were interpolated or scaled from other doses, and the other elements and quantities are unchecked at this one. No measured shift was compared for Ca. Measured with La alone, in other stacks: −55 mV for each 10¹⁴/cm² (Suarez-Segovia et al., IEEE Electron Device Letters), and −0.35 V from a cap of unknown dose (Sato et al., VLSI Symposium 2008).", "limits": "There is no silicon channel, gate metal or fixed charge, and the layer was put at the interface by hand. The potentials have no explicit long-range electrostatics. PET-MAD's energies favour large dipoles more than r²SCAN's do, so it probably exaggerates differences between layers. The slab's free faces can set its gap. The melt's height is fixed by an assumed volume for each oxide, which the added thickness mostly repeats.", "note": "This is one small glass. Its step scatters from glass to glass by 0.6 to 1.2 V, depending on the layer, so only the mean of many is a prediction. A state's shares are as the DFT code divides it among the atoms, and another division would give other shares.", "zero_of_the_shifts": "The blank only adds HfO₂ to HfO₂, which should shift nothing, yet its vacuum step lies 0.21 ± 0.05 V from that of the stack with no layer, for an unknown cause. So the zero of these shifts is unsure by about that much, and those from the blank were mostly more negative than the measured ones.", "threshold_shift_of_all_cells_V": {"mean": -0.35, "standard_error": 0.078, "cells": 127, "mean_from_the_stack_with_no_layer": -0.136}, "r2SCAN": {"vacuum_step_hafnia_less_silica_eV": -0.067, "slab_gap_eV": 4.038, "highest_filled_state_shares": {"Si": 0.0, "O": 0.95, "Hf": 0.05, "Ca": 0.0, "La": 0.0}, "lowest_empty_state_shares": {"Si": 0.16, "O": 0.65, "Hf": 0.09, "Ca": 0.04, "La": 0.06}, "threshold_shift_V": -1.906, "largest_force_left_eV_per_angstrom": 0.112, "dopants": {"Ca": {"effective_coordination_number": 3.54, "oxygen_bond_angstrom": 2.28, "share_of_its_oxygens_on_Si": 0.75, "share_of_its_oxygens_on_Hf": 0.25}, "La": {"effective_coordination_number": 5.37, "oxygen_bond_angstrom": 2.437, "share_of_its_oxygens_on_Si": 0.58, "share_of_its_oxygens_on_Hf": 0.67}}, "Si_O_Si_bridges": 42, "oxygens_on_one_Si": 12, "O_O_bonds": 0}, "structure_from_the_learned_potentials": {"cell_angstrom": [10.5, 10.5, 28.0], "elements": "Si O O O O O Si Si Si O O Si O O O O Si O Si O O Si Si O O O Si O O Si O O Si Si O Si O Si O O Si Si Si O O O O O Si O O O O O O O O O Si O O O Si O Si O Si O O O Si O Hf Hf Hf O O O O O O O O O O O O Hf Hf Hf O O Hf Hf Hf O Hf Hf O Hf Hf O O O O O Hf O O O Hf Hf O Hf O O O Hf O Hf O O O O O O O O Hf O O O O O O Hf Hf Hf O Hf O O O O O O Ca O La Ca La O O", "tags": "111000101110100101011000000101000111100011001001010100101011011010010101222211222112211111121122212121211122111121112212211112222212212122211122111111111", "positions_angstrom": [[7.9, 5.289, 10.963], [9.156, 5.324, 9.878], [4.795, 3.277, 11.315], [1.648, 9.165, 5.669], [3.771, 7.743, 5.291], [7.476, 1.032, 5.932], [4.324, 4.104, 12.615], [8.667, 5.42, 8.345], [8.035, 8.429, 11.095], [3.241, 3.088, 13.297], [6.914, 4.176, 10.266], [5.131, 8.196, 6.078], [2.602, 1.02, 14.953], [7.151, 5.95, 8.225], [3.136, 3.356, 7.234], [9.672, 8.544, 10.802], [9.757, 3.975, 6.323], [9.287, 5.212, 15.169], [4.71, 3.02, 7.206], [3.39, 7.269, 9.95], [1.811, 4.406, 9.319], [0.182, 9.459, 6.285], [2.316, 7.725, 5.987], [6.136, 0.165, 7.954], [9.752, 8.157, 5.948], [8.655, 4.036, 7.511], [6.038, 0.501, 6.395], [5.147, 1.602, 14.278], [9.465, 2.635, 5.518], [3.021, 6.965, 11.526], [4.958, 1.707, 6.268], [1.26, 6.576, 5.568], [10.224, 6.617, 6.133], [3.457, 9.794, 11.438], [6.225, 4.647, 18.768], [5.857, 2.928, 10.168], [6.744, 9.389, 14.892], [5.891, 5.716, 7.236], [1.317, 1.88, 8.536], [0.708, 3.971, 7.04], [6.06, 10.493, 9.604], [5.925, 9.404, 16.383], [0.189, 0.71, 8.695], [9.818, 6.382, 7.704], [10.349, 0.457, 10.236], [0.458, 9.828, 7.861], [9.933, 0.17, 5.569], [3.768, 5.639, 12.163], [9.016, 1.282, 6.286], [1.917, 9.586, 10.88], [6.062, 6.858, 6.062], [3.5, 0.471, 12.527], [9.345, 1.273, 7.906], [4.539, 5.926, 8.128], [4.577, 10.041, 10.247], [2.402, 7.455, 7.598], [7.487, 6.886, 10.975], [9.585, 5.311, 5.395], [3.613, 1.54, 13.789], [3.761, 8.312, 12.229], [4.741, 8.423, 7.649], [0.07, 10.143, 12.769], [7.754, 8.254, 14.17], [5.104, 2.772, 8.751], [0.294, 9.748, 11.248], [5.697, 9.625, 5.572], [1.774, 3.389, 8.105], [1.473, 6.901, 11.715], [5.662, 4.224, 6.637], [7.164, 9.376, 10.083], [3.788, 7.325, 8.404], [6.478, 1.414, 10.344], [4.404, 4.519, 22.269], [7.904, 9.772, 22.287], [6.154, 1.855, 21.172], [7.904, 0.74, 20.895], [2.82, 2.012, 18.887], [7.973, 7.016, 17.088], [6.155, 8.477, 22.656], [4.405, 3.266, 20.684], [7.907, 8.521, 20.702], [9.254, 8.202, 14.672], [7.752, 8.951, 12.624], [6.152, 5.667, 22.702], [6.15, 0.421, 22.708], [8.378, 4.798, 12.368], [9.598, 2.134, 19.054], [2.485, 6.22, 17.256], [2.968, 1.033, 16.982], [6.147, 6.157, 17.446], [7.083, 9.735, 17.45], [4.404, 0.739, 20.887], [9.73, 5.986, 16.879], [0.872, 3.512, 18.498], [4.403, 9.774, 22.284], [0.903, 0.74, 20.888], [0.904, 4.521, 22.274], [7.67, 4.726, 14.232], [4.406, 8.519, 20.701], [7.759, 3.24, 18.647], [7.902, 4.519, 22.273], [7.853, 1.974, 16.975], [2.654, 0.423, 22.705], [6.078, 2.165, 19.086], [4.408, 2.645, 16.808], [1.759, 9.952, 17.319], [2.655, 7.109, 21.181], [9.65, 3.227, 22.648], [4.316, 5.445, 17.011], [2.428, 7.373, 18.901], [4.383, 3.582, 18.611], [0.855, 8.638, 18.583], [9.657, 8.48, 22.658], [8.015, 8.432, 18.62], [9.725, 7.316, 19.062], [5.452, 4.588, 13.67], [7.904, 5.995, 20.889], [9.653, 1.858, 21.176], [4.728, 10.474, 16.543], [9.655, 7.11, 21.182], [2.656, 5.668, 22.702], [7.007, 6.816, 14.145], [0.905, 2.058, 17.117], [9.632, 9.838, 18.375], [1.015, 4.913, 16.946], [2.655, 3.228, 22.64], [0.899, 3.267, 20.69], [9.655, 0.423, 22.709], [2.654, 1.856, 21.171], [7.903, 3.268, 20.687], [6.32, 7.35, 19.054], [9.654, 5.668, 22.702], [0.905, 5.992, 20.888], [7.636, 2.687, 14.295], [0.904, 8.518, 20.7], [9.663, 0.979, 17.224], [0.904, 9.774, 22.283], [6.154, 7.11, 21.181], [6.152, 3.225, 22.641], [6.214, 2.462, 15.748], [6.697, 4.431, 16.138], [2.623, 4.59, 18.783], [4.405, 5.992, 20.884], [2.654, 8.48, 22.654], [5.36, 7.869, 16.437], [2.686, 7.136, 15.404], [0.83, 6.273, 9.697], [0.593, 7.531, 16.883], [4.573, 6.864, 14.395], [8.652, 0.699, 13.627], [0.854, 9.076, 14.899], [9.384, 4.521, 18.242], [9.846, 0.296, 15.418]]}, "structure_after_r2SCAN": {"cell_angstrom": [10.5, 10.5, 28.0], "elements": "Si O O O O O Si Si Si O O Si O O O O Si O Si O O Si Si O O O Si O O Si O O Si Si O Si O Si O O Si Si Si O O O O O Si O O O O O O O O O Si O O O Si O Si O Si O O O Si O Hf Hf Hf O O O O O O O O O O O O Hf Hf Hf O O Hf Hf Hf O Hf Hf O Hf Hf O O O O O Hf O O O Hf Hf O Hf O O O Hf O Hf O O O O O O O O Hf O O O O O O Hf Hf Hf O Hf O O O O O O Ca O La Ca La O O", "tags": "111000101110100101011000000101000111100011001001010100101011011010010101222211222112211111121122212121211122111121112212211112222212212122211122111111111", "positions_angstrom": [[7.914, 5.289, 10.956], [9.167, 5.302, 9.867], [4.816, 3.263, 11.301], [1.648, 9.165, 5.669], [3.771, 7.743, 5.291], [7.476, 1.032, 5.932], [4.365, 4.104, 12.599], [8.667, 5.42, 8.345], [8.093, 8.426, 11.074], [3.28, 3.101, 13.29], [6.922, 4.185, 10.248], [5.131, 8.196, 6.078], [2.67, 1.02, 14.93], [7.151, 5.95, 8.225], [3.136, 3.356, 7.234], [9.731, 8.515, 10.763], [9.757, 3.975, 6.323], [9.366, 5.187, 15.167], [4.71, 3.02, 7.206], [3.425, 7.277, 9.951], [1.821, 4.412, 9.31], [0.182, 9.459, 6.285], [2.316, 7.725, 5.987], [6.136, 0.165, 7.954], [9.752, 8.157, 5.948], [8.655, 4.036, 7.511], [6.038, 0.501, 6.395], [5.209, 1.618, 14.233], [9.465, 2.635, 5.518], [3.067, 6.971, 11.529], [4.958, 1.707, 6.268], [1.26, 6.576, 5.568], [10.224, 6.617, 6.133], [3.502, 9.802, 11.424], [6.304, 4.671, 18.718], [5.879, 2.928, 10.156], [6.837, 9.413, 14.862], [5.891, 5.716, 7.236], [1.317, 1.88, 8.536], [0.708, 3.971, 7.04], [6.107, 10.496, 9.605], [6.006, 9.433, 16.344], [0.189, 0.71, 8.695], [9.818, 6.382, 7.704], [10.364, 0.438, 10.233], [0.458, 9.828, 7.861], [9.933, 0.17, 5.569], [3.805, 5.636, 12.144], [9.016, 1.282, 6.286], [1.975, 9.597, 10.823], [6.062, 6.858, 6.062], [3.533, 0.487, 12.5], [9.345, 1.273, 7.906], [4.539, 5.926, 8.128], [4.634, 10.042, 10.243], [2.402, 7.455, 7.598], [7.52, 6.892, 10.936], [9.585, 5.311, 5.395], [3.671, 1.553, 13.768], [3.796, 8.326, 12.218], [4.741, 8.423, 7.649], [0.159, 10.095, 12.744], [7.834, 8.265, 14.154], [5.104, 2.772, 8.751], [0.355, 9.723, 11.22], [5.697, 9.625, 5.572], [1.774, 3.389, 8.105], [1.52, 6.918, 11.727], [5.662, 4.224, 6.637], [7.228, 9.387, 10.062], [3.788, 7.325, 8.404], [6.526, 1.426, 10.317], [4.494, 4.561, 22.231], [7.994, 9.813, 22.249], [6.244, 1.896, 21.134], [7.994, 0.781, 20.857], [2.915, 2.041, 18.858], [8.053, 7.038, 17.056], [6.245, 8.519, 22.618], [4.495, 3.308, 20.646], [7.997, 8.562, 20.664], [9.331, 8.218, 14.663], [7.834, 8.944, 12.6], [6.242, 5.708, 22.664], [6.24, 0.462, 22.67], [8.418, 4.798, 12.347], [9.696, 2.169, 19.011], [2.564, 6.261, 17.227], [3.044, 1.068, 16.959], [6.229, 6.194, 17.418], [7.149, 9.758, 17.425], [4.494, 0.78, 20.849], [9.814, 6.01, 16.857], [0.961, 3.552, 18.463], [4.493, 9.815, 22.246], [0.993, 0.782, 20.85], [0.994, 4.562, 22.237], [7.749, 4.73, 14.234], [4.496, 8.56, 20.663], [7.845, 3.267, 18.616], [7.992, 4.56, 22.235], [7.959, 2.003, 16.938], [2.744, 0.465, 22.667], [6.17, 2.189, 19.028], [4.479, 2.677, 16.768], [1.853, 9.98, 17.299], [2.745, 7.15, 21.144], [9.74, 3.269, 22.61], [4.396, 5.512, 16.914], [2.52, 7.412, 18.864], [4.472, 3.604, 18.581], [0.938, 8.666, 18.561], [9.747, 8.521, 22.62], [8.098, 8.463, 18.585], [9.811, 7.35, 19.021], [5.516, 4.585, 13.621], [7.994, 6.036, 20.851], [9.743, 1.899, 21.138], [4.814, 10.506, 16.492], [9.745, 7.152, 21.145], [2.746, 5.709, 22.664], [7.086, 6.824, 14.128], [1.01, 2.101, 17.084], [9.718, 9.861, 18.321], [1.096, 4.948, 16.919], [2.745, 3.269, 22.602], [0.989, 3.308, 20.652], [9.745, 0.464, 22.671], [2.744, 1.898, 21.133], [7.993, 3.309, 20.649], [6.402, 7.377, 19.015], [9.744, 5.709, 22.664], [0.995, 6.033, 20.85], [7.695, 2.693, 14.266], [0.994, 8.559, 20.663], [9.761, 1.017, 17.202], [0.994, 9.816, 22.245], [6.244, 7.151, 21.143], [6.242, 3.267, 22.604], [6.288, 2.454, 15.727], [6.745, 4.434, 16.088], [2.722, 4.629, 18.729], [4.495, 6.034, 20.846], [2.744, 8.521, 22.617], [5.448, 7.9, 16.393], [2.748, 7.202, 15.367], [0.815, 6.244, 9.77], [0.682, 7.556, 16.862], [4.642, 6.818, 14.404], [8.781, 0.734, 13.629], [0.959, 9.089, 14.914], [9.469, 4.557, 18.22], [9.964, 0.333, 15.402]]}, "run_times": ["melt and quench of 2 cells with the learned potential PET-MAD, 64 runs (153 atoms): 2,078 to 5,791 s each on 4 vCPUs (AMD EPYC, Intel Xeon).", "r²SCAN relaxation, 127 runs (153 atoms): 92 to 796 s each on 16 vCPUs (AMD EPYC, Intel Xeon).", "HSE06 single point, 4 runs (153 atoms): 467 to 1,190 s each on 16 vCPUs (AMD EPYC, Intel Xeon)."]}